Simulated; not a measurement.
{"formula": "P2H4I3", "space_group": "C2/c", "property": "electric field gradients and quadrupole couplings", "method": {"name": "r²SCAN+rVV10", "program": "dft", "known_error": "These runs use's own PAW data, which differ from the ground state's."}, "notes": ["The gradients are for atoms at rest. Vzz is the tensor's principal value of largest size. A coupling is the size of eQVzz/h, for the isotope's tabulated quadrupole moment Q (Stone, IAEA, INDC(NDS)-0833, 2021). A site's number counts its element's sites in the structure's order.", "Spin–orbit coupling is left out, which can move the gradients at and beside I. In our tests it moved some heavy elements' by next to nothing, and Bi's in Bi₂Se₃ by over half.", "Our tests had no ²H."], "caution": "Some of these results are doubtful; see the notes after them.", "values": {"sites": {"P": {"Vzz_1e21_V_per_m2": 11.1, "asymmetry": 0.73}, "H1": {"Vzz_1e21_V_per_m2": 1.59, "asymmetry": 0.04, "isotope": "2H", "quadrupole_coupling_size_MHz": 0.11, "highest_NQR_line_MHz": 0.084}, "H2": {"Vzz_1e21_V_per_m2": 1.6, "asymmetry": 0.03, "isotope": "2H", "quadrupole_coupling_size_MHz": 0.111, "highest_NQR_line_MHz": 0.084}, "I1": {"Vzz_1e21_V_per_m2": 101, "asymmetry": 0.1, "Vzz_axis": "towards a neighbouring P", "isotope": "127I", "quadrupole_coupling_size_MHz": 1679, "highest_NQR_line_MHz": 502}, "I2": {"Vzz_1e21_V_per_m2": 96.5, "asymmetry": 0.15, "Vzz_axis": "towards a neighbouring P", "isotope": "127I", "quadrupole_coupling_size_MHz": 1605, "highest_NQR_line_MHz": 479}}}, "structure": {"cell": {"a": 12.7, "b": 7.494, "c": 8.72, "beta": 91.89}, "sites": [["P", "8f", 0.1961, 0.0149, 0.1488], ["H", "8f", 0.163, 0.1309, 0.0284], ["H", "8f", 0.224, 0.1515, 0.2549], ["I", "4e", 0, 0.9464, 0.25], ["I", "8f", 0.1163, 0.4535, 0.4455]], "relaxed_in": "r²SCAN+rVV10", "starting_structure": "a calculated one from the Alexandria database"}, "ground_state": {"method": "r²SCAN+rVV10", "program": "dft", "energy_above_hull_meV_per_atom": 90, "magnetic_order": "none"}, "notes_on_the_results": {"notes": ["By Löwdin's projections in the DFT code, I1's p orbital along the axis of Vzz holds 1.23 electrons, and the two across it 1.93 each on average; I2's p orbital along the axis of Vzz holds 1.26 electrons, and the two across it 1.93 each on average. These counts move charge from anions to cations, so they compare only between sites with like neighbours, and to about 0.03 electron. In our tests such counts followed large changes of a gradient, but not always those of about 10%.", "At P, H1 and H2, a coarser mesh of k-points may change the gradient by up to a quarter, or by 0.04 × 10²¹ V/m² where it is small.", "The remaining notes are on the crystal's structure and ground state.", "The ground state's bands, in r²SCAN+rVV10, touch or overlap only slightly, and that functional can close a real gap."]}, "run_times": {"this_property": ["r²SCAN+rVV10 single point with electric field gradients (18 atoms, 480 k-points): 66 s on 4 vCPUs (AMD EPYC).", "r²SCAN+rVV10 single point with electric field gradients on a coarser k-mesh as a check (18 atoms, 240 k-points): 92 s on 4 vCPUs (Intel Xeon).", "r²SCAN+rVV10 single point (18 atoms, 240 k-points): 30 s on 16 vCPUs (Intel Xeon).", "Together these used 19 vCPU-minutes."]}}